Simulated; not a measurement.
{"formula": "Na3Ba3As2P", "space_group": "P-62m", "property": "electric field gradients and quadrupole couplings", "method": {"name": "r²SCAN+rVV10", "program": "dft", "known_error": "In our tests on 74 crystals, 83 quadrupole couplings of various elements lay typically 10% from the measured ones, and within 25% four times in five, though small ones can be far off."}, "notes": ["The gradients are for atoms at rest. Vzz is the tensor's principal value of largest size. A coupling is the size of eQVzz/h, for the isotope's tabulated quadrupole moment Q (Stone, IAEA, INDC(NDS)-0833, 2021).", "The remaining notes are on the crystal's structure and ground state.", "The gap in r²SCAN+rVV10 is typically 20 to 30% too narrow, by our tests."], "structure": {"cell": {"a": 8.016, "c": 4.739}, "sites": [["Na", "3f", 0.2387, 0, 0], ["Ba", "3g", 0.5903, 0, 0.5], ["As", "2c", "1/3", "2/3", 0], ["P", "1b", 0, 0, 0.5]], "relaxed_in": "r²SCAN+rVV10", "starting_structure": "a calculated one, made by putting other elements into a structure from the Materials Project or the Crystallography Open Database and relaxing it with the learned potential PET-OMat"}, "values": {"sites": {"Na": {"Vzz_1e21_V_per_m2": -0.5, "asymmetry": 0.54, "isotope": "23Na", "quadrupole_coupling_size_MHz": 1.26, "highest_NQR_line_MHz": 0.657}, "Ba": {"Vzz_1e21_V_per_m2": 10.5, "asymmetry": 0.03, "isotope": "137Ba", "quadrupole_coupling_size_MHz": 59.8, "highest_NQR_line_MHz": 29.9}, "As": {"Vzz_1e21_V_per_m2": -4.06, "asymmetry": 0.0, "Vzz_axis": "along c", "isotope": "75As", "quadrupole_coupling_size_MHz": 30.5, "highest_NQR_line_MHz": 15.2}, "P": {"Vzz_1e21_V_per_m2": 0.101, "asymmetry": 0.0}}}, "ground_state": {"method": "r²SCAN+rVV10", "program": "dft", "energy_above_hull_meV_per_atom": 5, "magnetic_order": "none"}, "notes_on_the_results": {"notes": ["By Löwdin's projections, As's p orbital along the axis of Vzz holds 1.39 electrons, and the two across it 1.40 each on average. These counts move charge from anions to cations, so they compare only between sites with like neighbours, and to about 0.03 electron. In our tests an imbalance of under 0.2 electron followed the gradient poorly."]}, "run_times": {"this_property": ["r²SCAN+rVV10 single point with electric field gradients (9 atoms, 200 k-points): 34 s on 4 vCPUs (Intel Xeon).", "r²SCAN+rVV10 single point (9 atoms, 200 k-points): 34 s on 4 vCPUs (Intel Xeon).", "Together these used 4.5 vCPU-minutes."]}}